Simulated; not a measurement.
{"formula": "ScRh6Ir", "space_group": "Fm-3m", "property": "orbital make-up of the electronic states", "method": {"name": "r²SCAN, with Löwdin's projections of the states", "program": "our DFT code", "known_error": "In our tests on 61 crystals, our DFT code and VASP agreed within 0.05 eV on a centre and 1 point on a share nine times in ten, but another choice of orbitals often changes a share by 10 to 60% of itself, and typically moves a centre by 0.1 eV, or by 0.3 for an early metal's d and 0.7 for a metal's p."}, "notes": ["Our DFT code projects the states on free atoms' orbitals, made orthogonal by Löwdin's method, and our own script averages over energy, so counts and shares are approximate.", "A shell's centre is the mean energy of the middle 80% of its filled states, over all its element's atoms, and its marks are the means around their 10% and 90% points. Its count includes its share of the bonds, so a formally empty shell has one too.", "Energies are from the Fermi level, and states are counted down to −12 eV, or −17 for Sc 3d. A shell may have gaps between its marks, so its centre is a mean and needn't be a level. Weight in a distant band can pull a mark far out, and the centre too.", "Densities of states are of both spins, and are converged to about 5%, except beside narrow peaks and in dips. Those at the Fermi level are averaged over about 0.1 eV, so beside a steep edge they take in its tail.", "The rest of the states lies in shells that aren't named, such as most elements' outer s, or in no orbital, as between the atoms. Most metals' empty p shells aren't projected on, so their neighbours' counts and shares take in part of that weight.", "The d shell of Sc is wide enough to take in part of the neighbours' states, so its weight in the filled states and at the Fermi level can be too high.", "These states are calculated without spin–orbit coupling, which would split Ir 5d."], "structure": {"cell": {"a": 7.684}, "sites": [["Sc", "4a", 0, 0, 0], ["Rh", "24d", 0, 0.25, 0.25], ["Ir", "4b", 0.5, 0.5, 0.5]], "relaxed_in": "r²SCAN", "starting_structure": "a calculated one from the Open Quantum Materials Database"}, "values": {"filled_shells": {"Sc 3d": {"electrons_per_atom": 1.8, "centre_eV": -2.98, "lower_mark_eV": -5.2, "upper_mark_eV": -0.9}, "Rh 4d": {"electrons_per_atom": 8.2, "centre_eV": -2.93, "lower_mark_eV": -5.2, "upper_mark_eV": -0.8}, "Ir 5d": {"electrons_per_atom": 7.8, "centre_eV": -3.46, "lower_mark_eV": -5.6, "upper_mark_eV": -0.8}}, "states_at_the_fermi_level_per_eV_per_atom": 0.78, "mean_states_per_eV_per_atom_in_ranges_from_the_fermi_level": {"−1.5 to 0 eV": 1.15, "−0.3 to 0 eV": 0.86, "0 to 0.3 eV": 0.83, "0 to 1.5 eV": 0.8}, "shares_at_the_fermi_level_percent": {"Rh 4d": 76, "Ir 5d": 15, "Sc 3d": 2, "the rest": 7}, "states_at_the_fermi_level_per_eV_per_atom_of_its_element": {"Sc 3d": 0.14, "Rh 4d": 0.8, "Ir 5d": 0.91}}, "ground_state": {"method": "r²SCAN", "program": "our DFT code", "energy_above_hull_meV_per_atom": 0, "magnetic_order": "none"}, "notes_on_the_results": {"notes": ["Within 1.5 eV of the Fermi level the density of states, per eV and atom and averaged over about 0.1 eV, is highest (1.57) at the lower end of that range. Within 1.5 eV of the Fermi level it is lowest (0.36) at +1.25 eV."]}, "run_times": {"this_property": ["Our DFT code, r²SCAN single point with density of states (8 atoms, 8×8×8 k-mesh, 15×15×15 k-mesh for the density of states): 29 s on 4 vCPUs (AMD EPYC)."]}}